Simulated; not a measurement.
{"formula": "LaCuAuIn", "space_group": "F-43m", "property": "optical response and colour of a metal", "method": {"name": "r²SCAN", "program": "dft", "known_error": "In our tests on 21 metals, its reflectance near 633 nm missed the measured one by 4 percentage points in the median, but by 19 to 28 in copper, TiN and AuAl₂, and in an earlier test by 38 in VN."}, "notes": ["The spectrum is that of independent particles, without local fields or spin–orbit coupling. The free electrons' damping isn't calculated, but taken as 0.1 eV. The transitions between bands are smeared by 0.1 eV, and their lifetimes, which would smooth peaks and dips, are left out.", "A reflectance is a flat surface's at normal incidence, and the colour is that of its mirror reflection in daylight. They and ε are means over polarisations. The film is free-standing and has that mean ε, and the sunlight is AM1.5G. The sphere is far smaller than the wavelength, and a value for a range is a mean over photon energy. The dip is the lowest clear local minimum from 390 to 750 nm, and its place is only rough.", "r²SCAN puts the filled d bands of Cu and Au too high, so any transitions from them begin too low, in a true metal by some tenths of an eV. r²SCAN misplaces the f levels of La, so the transitions from or to them are unreliable.", "The lowest plasmon is taken as the first energy at which ε₁ rises through zero with an ε₂ under 2, or under 5 if that zero is sharp. The strongest peak of energy loss can lie far higher. Over 8 eV ε₁ often grazes zero, so the plasmon can be many eV wide, and another zero could have counted. Its energy hasn't been tested against measurement."], "values": {"unscreened_plasma_energy_of_free_electrons_eV": 4.5, "lowest_plasmon_eV": 12.05, "interband_onset_eV": null, "reflectance_percent": {"450 nm": 35, "550 nm": 63, "633 nm": 68, "650 nm": 70}, "permittivity_at_633_nm": {"ε1": -11, "ε2": 12}, "dip_in_reflectance": {"wavelength_nm": 420, "reflectance_percent": 32}, "interband_ε2": {"0.5 eV": 52, "0.75 eV": 73, "1 eV": 56, "1.25 eV": 39, "1.5 eV": 30, "2 eV": 11, "3 eV": 7.4, "5 eV": 7.3}, "plasmonic_quality_−ε1/ε2_at_633_nm": 0.93, "colour_CIELAB": {"L*": 83, "a*": -3, "b*": 25, "C*": 25}, "sunlight_absorbed_by_an_opaque_piece_percent": 35, "daylight_through_a_10_nm_film_percent": 40, "absorption_of_a_small_sphere_in_water_um2_per_um3": {"400 to 700 nm": 27, "700 to 1350 nm": 3.4}, "mean_interband_ε2_from_800_to_2500_nm": 52}, "structure": {"cell": {"a": 7.044}, "sites": [["La", "4a", 0, 0, 0], ["Cu", "4c", 0.25, 0.25, 0.25], ["Au", "4d", 0.75, 0.75, 0.75], ["In", "4b", 0.5, 0.5, 0.5]], "relaxed_in": "r²SCAN", "starting_structure": "a calculated one from the Open Quantum Materials Database"}, "ground_state": {"method": "r²SCAN", "program": "dft", "energy_above_hull_meV_per_atom": 140, "magnetic_order": "none"}, "notes_on_the_results": {"notes": ["The mean ε₁ first rises through zero at 0.54 eV, but with an ε₂ of 68 that is too damped to count as a plasmon. The lowest zero that is sharp, or has little loss, is the plasmon at 12.05 eV.", "Up to 8 eV, the mean ε₂ of the transitions between bands has local peaks of 75 at 0.7 eV, 12 at 3.6 eV and 5.2 at 7.8 eV. It is already over 1 at 0.3 eV, the lowest energy that is looked at, so no onset is given. A clear window, in which it stays under 1 just above the plasmon, is looked for only where the plasmon lies under 5 eV.", "Between 0.5 and 5 eV, a small sphere of it in water absorbs with its most prominent peak at 2.56 eV, where its cross-section for each volume is 43 μm² per μm³ and ε is −2.6 + 6.3i. By 5 eV that cross-section has risen further, to 68. The sphere's plasmon needs ε₁ near −3.5 and a small ε₂."]}, "run_times": {"this_property": ["r²SCAN single point with independent-particle optics (4 atoms, 9×9×9 k-mesh, 70 bands, k·p interpolation between the k-points): 36 s on 4 vCPUs (AMD EPYC)."]}}